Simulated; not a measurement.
{"formula": "ZrPd", "space_group": "Cmcm", "property": "relaxed structure and ground state", "method": {"name": "LAK", "program": "VASP 6.6.1", "in_general": "The crystal is relaxed with density functional theory in VASP, a plane-wave PAW code, using LAK, a meta-GGA functional, with spin. DFT starts from a learned potential's guess (PET-MAD or PET-OMat) where that lies near the starting structure, and from the starting structure too where the guess goes far. A few collinear magnetic orders are tried wherever a moment survives, and the relaxation keeps the starting symmetry unless such an order lowers it. All this is at 0 K, for perfectly ordered crystals, without zero-point energy, spin–orbit coupling, a Hubbard U or long-range dispersion forces. VASP gives the energies, forces and stresses, and our own optimiser moves the atoms and the cell, with the stress corrected for the finite cutoff."}, "structure": {"cell": {"a": 3.379, "b": 10.598, "c": 4.453}, "sites": [["Zr", "4c", 0, 0.1418, 0.25], ["Pd", "4c", 0, 0.4117, 0.25]], "relaxed_in": "LAK", "starting_structure": "a calculated one from the Materials Project", "before_relaxation": {"space_group": "Cmcm", "cell": {"a": 3.377, "b": 10.417, "c": 4.333}, "sites": [["Zr", "4c", 0, 0.1408, 0.25], ["Pd", "4c", 0, 0.4108, 0.25]]}}, "values": {"volume_Å3_per_atom": 19.94, "density_g_per_cm3": 8.23, "formation_energy_eV_per_atom": -0.543, "band_gap_eV": 0.0, "magnetic_order": "none"}, "notes_on_the_results": {"notes": ["Relaxed ZrPd: space group Cmcm, 4 atoms in the primitive cell, 19.94 Å³ per atom, 8.23 g/cm³", "Neighbours: Zr has 7 Pd (4 at 2.85, 1 at 2.86 and 2 at 2.97 Å) and 6 Zr (2 at 3.38 and 4 at 3.62 Å). Pd has 7 Zr (4 at 2.85, 1 at 2.86 and 2 at 2.97 Å) and 4 Pd (2 at 2.91 and 2 at 3.38 Å).", "Formation energy: −0.543 eV per atom, from hcp Zr (space group P6_3/mmc) and fcc Pd (space group Fm-3m, ferromagnetic in LAK, unlike the real metal).", "Magnetism: no moments. No lower state came from starting with parallel spins.", "Band gap (LAK): none, so it is a metal. The density of states at the Fermi level, averaged over about 0.1 eV, is 0.53 per eV per atom."]}, "run_times": {"this_calculation": ["VASP, LAK single point, 3 runs (4 atoms, light settings): from 64 s (320 k-points) to 2.8 min (320 k-points, spin-polarised) on 4 vCPUs (AMD EPYC), summing to 5.2 min.", "The learned potential PET-OMat, finite-difference Hessian to precondition DFT's relaxation, 2 runs (4 atoms): 8 s each on 4 vCPUs (Intel Xeon).", "VASP, LAK relaxation, 2 runs (4 atoms): 2.4 min (270 k-points, 5 steps) and 9.0 min (1,440 k-points, 4 steps) on 16 vCPUs (Intel Xeon).", "VASP, LAK single point with band energies (4 atoms, 576 k-points, bands at 235 k-points): 2.5 min on 16 vCPUs (AMD EPYC).", "Together these used 4.1 vCPU-hours."]}}